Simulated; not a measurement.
{"formula": "LaPd6As4", "space_group": "P-6m2", "property": "orbital make-up of the electronic states", "method": {"name": "r²SCAN, with Löwdin's projections of the states", "program": "our DFT code", "known_error": "In our tests on 61 crystals, our DFT code and VASP agreed within 0.05 eV on a centre and 1 point on a share nine times in ten, but another choice of orbitals often changes a share by 10 to 60% of itself, and typically moves a centre by 0.1 eV, or by 0.3 for an early metal's d and 0.7 for a metal's p."}, "notes": ["Our DFT code projects the states on free atoms' orbitals, made orthogonal by Löwdin's method, and our own script averages over energy, so counts and shares are approximate.", "A shell's centre is the mean energy of the middle 80% of its filled states, over all its element's atoms, and its marks are the means around their 10% and 90% points. Its count includes its share of the bonds, so a formally empty shell has one too.", "Energies are from the Fermi level, and states are counted down to −12 eV, or −17 for La 5d, As 4s and As 4p. A shell may have gaps between its marks, so its centre is a mean and needn't be a level. Weight in a distant band can pull a mark far out, and the centre too.", "Densities of states are of both spins, and are converged to about 5%, except beside narrow peaks and in dips. Those at the Fermi level are averaged over about 0.1 eV, so beside a steep edge they take in its tail.", "The rest of the states lies in shells that aren't named, such as most elements' outer s, or in no orbital, as between the atoms. Most metals' empty p shells aren't projected on, so their neighbours' counts and shares take in part of that weight.", "The d shell of La is wide enough to take in part of the neighbours' states, so its weight in the filled states and at the Fermi level can be too high.", "The f shell of La is empty in the free atom, so its count is mixed in from other states, and its weight in the filled states and at the Fermi level depends much on the projection."], "structure": {"cell": {"a": 7.333, "c": 4.095}, "sites": [["La", "1a", 0, 0, 0], ["Pd", "3j", 0.5367, 0.4633, 0], ["Pd", "3k", 0.1998, 0.8002, 0.5], ["As", "1c", "1/3", "2/3", 0], ["As", "3k", 0.8103, 0.1897, 0.5]], "relaxed_in": "r²SCAN", "starting_structure": "a calculated one from the Alexandria database"}, "values": {"filled_shells": {"La 5d": {"electrons_per_atom": 2.2, "centre_eV": -3.11, "lower_mark_eV": null, "upper_mark_eV": -0.5}, "La 4f": {"electrons_per_atom": 0.2, "centre_eV": -2.4, "lower_mark_eV": -5.4, "upper_mark_eV": -0.3}, "Pd 4d": {"electrons_per_atom": 9.2, "centre_eV": -3.43, "lower_mark_eV": -5.5, "upper_mark_eV": -1.6}, "As 4s": {"electrons_per_atom": 1.6, "centre_eV": -11.71, "lower_mark_eV": -12.9, "upper_mark_eV": -4.9}, "As 4p": {"electrons_per_atom": 3.5, "centre_eV": -4.29, "lower_mark_eV": -6.4, "upper_mark_eV": -0.7}}, "states_at_the_fermi_level_per_eV_per_atom": 0.46, "mean_states_per_eV_per_atom_in_ranges_from_the_fermi_level": {"−1.5 to 0 eV": 0.52, "−0.3 to 0 eV": 0.5, "0 to 0.3 eV": 0.49, "0 to 1.5 eV": 0.46}, "shares_at_the_fermi_level_percent": {"Pd 4d": 39, "As 4p": 37, "La 5d": 8, "As 4s": 7, "La 4f": 2, "the rest": 7}, "states_at_the_fermi_level_per_eV_per_atom_of_its_element": {"La 5d": 0.41, "La 4f": 0.091, "Pd 4d": 0.33, "As 4s": 0.086, "As 4p": 0.47}}, "ground_state": {"method": "r²SCAN", "program": "our DFT code", "energy_above_hull_meV_per_atom": 58, "magnetic_order": "none"}, "notes_on_the_results": {"notes": ["Part of La 5d lies far down, among the s bands, which pull its lower mark down to −9.0 eV, so that isn't given as a value.", "Within 1.5 eV of the Fermi level the density of states, per eV and atom and averaged over about 0.1 eV, is highest (0.76) at +0.75 eV. It stays above half of that from −0.68 to +0.97 eV. Within 1.5 eV of the Fermi level it is lowest (0.28) at the upper end of that range."]}, "run_times": {"this_property": ["Our DFT code, r²SCAN single point with density of states (11 atoms, 324 k-points, 1,936-point k-mesh for the density of states): 32 s on 16 vCPUs (AMD EPYC)."]}}